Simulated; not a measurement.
{"formula": "Ti2Ru3Ga", "space_group": "P4/mmm", "property": "Bader charges", "method": {"name": "r²SCAN, with Bader's analysis of the density", "program": "our DFT code", "known_error": "In our tests on over 100 crystals, our DFT code's and VASP's mean charges of an element differed by 0.01 e in the median, and by about 0.3 e at most, in perchlorates, where our DFT code's match a calculation with all the electrons."}, "notes": ["Sites are numbered by element in the order of the structure's list, and are given only where an element's atoms differ by 0.05 e or more.", "A Bader charge is not an oxidation state: in a salt it's usually smaller, and in an alloy it also counts how the atoms share the space.", "Our own script averages the atoms' charges, and gives any maximum of the density on a bond between two like atoms of a non-metal or metalloid to those atoms.", "Electrons between the atoms, as in an electride, count as an atom's unless the density has a maximum there."], "structure": {"cell": {"a": 3.06, "c": 9.027}, "sites": [["Ti", "2g", 0, 0, 0.1721], ["Ru", "1c", 0.5, 0.5, 0], ["Ru", "2h", 0.5, 0.5, 0.3353], ["Ga", "1b", 0, 0, 0.5]], "relaxed_in": "r²SCAN", "starting_structure": "a calculated one from the Alexandria database"}, "values": {"mean_charges_e": {"Ti": 1.46, "Ru": -1.11, "Ga": 0.41}, "charges_of_unlike_sites_e": {"Ru1": -1.36, "Ru2": -0.99}, "mean_basin_volumes_Å3": {"Ti": 9.0, "Ru": 18.4, "Ga": 11.6}}, "ground_state": {"method": "r²SCAN", "program": "our DFT code", "energy_above_hull_meV_per_atom": 22, "magnetic_order": "none"}, "notes_on_the_results": {"notes": ["The remaining notes are on the crystal's structure and ground state.", "The crystal lies 22 meV per atom above another structure of this formula, one built by analogy with a form of Ti₂Co₃Ga, in space group P-3m1."]}, "run_times": {"this_property": ["Our DFT code, r²SCAN single point with Bader charges (6 atoms, 1,014 k-points): 16 s on 4 vCPUs (Intel Xeon)."]}}